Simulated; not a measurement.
{"formula": "BaPdAuGa2", "space_group": "P4/nmm", "property": "electric field gradients and quadrupole couplings", "method": {"name": "r²SCAN", "program": "our DFT code", "known_error": "These runs use's own PAW data, which differ from the ground state's."}, "notes": ["The gradients are for atoms at rest. Vzz is the tensor's principal value of largest size. A coupling is the size of eQVzz/h, for the isotope's tabulated quadrupole moment Q (Stone, IAEA, INDC(NDS)-0833, 2021). A site's number counts its element's sites in the structure's order.", "Spin–orbit coupling is left out, which can move the gradients at and beside Au. In our tests it moved some heavy elements' by next to nothing, and Bi's in Bi₂Se₃ by over half."], "caution": "Some of these results are doubtful; see the notes after them.", "structure": {"origin_choice": 2, "cell": {"a": 4.603, "c": 10.409}, "sites": [["Ba", "2c", 0.25, 0.25, 0.2525], ["Pd", "2c", 0.25, 0.25, 0.6176], ["Au", "2a", 0.75, 0.25, 0], ["Ga", "2b", 0.75, 0.25, 0.5], ["Ga", "2c", 0.25, 0.25, 0.8703]], "relaxed_in": "r²SCAN", "starting_structure": "a calculated one from the Open Quantum Materials Database"}, "values": {"sites": {"Ba": {"Vzz_1e21_V_per_m2": -0.55, "asymmetry": 0.0, "isotope": "137Ba", "quadrupole_coupling_size_MHz": 3.17, "highest_NQR_line_MHz": 1.58}, "Pd": {"Vzz_1e21_V_per_m2": -3.29, "asymmetry": 0.0, "isotope": "105Pd", "quadrupole_coupling_size_MHz": 52.6, "highest_NQR_line_MHz": 15.8}, "Au": {"Vzz_1e21_V_per_m2": 10.8, "asymmetry": 0.0, "Vzz_axis": "along c", "isotope": "197Au", "quadrupole_coupling_size_MHz": 143, "highest_NQR_line_MHz": 71.7}, "Ga1": {"Vzz_1e21_V_per_m2": 1.13, "asymmetry": 0.0, "isotope": "69Ga", "quadrupole_coupling_size_MHz": 4.66, "highest_NQR_line_MHz": 2.33}, "Ga2": {"Vzz_1e21_V_per_m2": -1.8, "asymmetry": 0.0, "isotope": "69Ga", "quadrupole_coupling_size_MHz": 7.42, "highest_NQR_line_MHz": 3.71}}}, "ground_state": {"method": "r²SCAN", "program": "our DFT code", "energy_above_hull_meV_per_atom": 62, "magnetic_order": "none"}, "notes_on_the_results": {"notes": ["By Löwdin's projections in our DFT code, Au's d orbitals hold 9.62 electrons, and dxy + dx²−y² − (dxz + dyz)/2 − dz² is 0.00, with z along the axis of Vzz. These counts move charge from anions to cations, so they compare only between sites with like neighbours, and to about 0.03 electron. A positive imbalance makes Vzz more positive, but uneven p orbitals, which aren't counted, often outweigh it.", "The gradient at Pd is what is left of large parts that cancel. In our repeats of gradients over 0.3 × 10²¹ V/m² that passed our other checks, our DFT code's and VASP's sizes differed by over a quarter at 3 of 36 sites of Pd.", "The gradient at Au is less sure than the known error says. Those of linear gold(I) were 11 to 38% too small, and those of square-planar gold(III) up to 1.9 mm/s off, most of all where the measured one is near zero.", "At Ba, Pd, Ga1 and Ga2, a coarser mesh of k-points may change the gradient by up to a quarter, or by 0.04 × 10²¹ V/m² where it is small."]}, "run_times": {"this_property": ["Our DFT code, r²SCAN single point with electric field gradients (10 atoms, 1,800 k-points): 2.2 min on 4 vCPUs (Intel Xeon).", "Our DFT code, r²SCAN single point with electric field gradients on a coarser k-mesh as a check (10 atoms, 800 k-points): 32 s on 4 vCPUs (Intel Xeon).", "Our DFT code, r²SCAN single point (10 atoms, 384 k-points): 71 s on 4 vCPUs (Intel Xeon).", "Together these used 16 vCPU-minutes."]}}